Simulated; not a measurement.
{"subject": "Segregation of Ta in place of Ti to the (011) twin boundary of TiSi2 (C54)", "series": ["Guests in place of Ti at the (011) twin boundary of TiSi2 (C54), in which the guest changes", "Ta in place of Ti at the grain boundaries of TiSi2 (C54), in which the boundary changes"], "method": "Plane-wave PAW r²SCAN, at a cutoff of 360 eV, with no spin–orbit coupling, zero-point energy or entropy. The periodic cell has 192 sites and one guest for every 1.13 nm² of the boundary, 11.2 Å from its images. Its size is fixed, and its second boundary, whose atoms are held, is 12.0 Å away. The learned potential PET-MAD proposed forms at the boundary from 24 starts. r²SCAN relaxed 2 of those forms, mostly the likeliest to be lowest. The perfect crystal, in a cell of 96 sites, was searched likewise. Throughout, the perfect crystal included, the guest replaces one Ti atom. It may prefer another sort of site, which isn't compared here. A guest beside a vacancy wasn't tried, and a large one may lie lower there. Relaxations ran to 0.015 eV/Å, looser than the program's default, on 4 k-points with a Gaussian smearing of 0.25 eV. Each energy is a single point on 22 k-points, at a smearing of 0.15 eV, with a search for lower electronic states, extrapolated to no smearing. In those the program solves a few k-points and interpolates to the rest, which isn't its default, and the search's trials take a coarser mesh. The other cells' meshes are about as dense. The other methods are such single points on r²SCAN's lowest structures, scaled to their own volume of TiSi2: PBEsol (330 eV, lengths × 0.996) and RPBE (330 eV, lengths × 1.0114). Neighbours are an element's atoms up to 1.25 times as far as its nearest. A segregation energy is a form's energy less that of the guest's lowest form in the perfect crystal, so a negative one means that the boundary binds it. Whether the guest would dissolve or precipitate isn't tested.", "known_errors": "In our tests on 6 cases in conducting compounds, twice the area moved the lowest segregation energy by 0.03 eV on average (3% of the mean size, and at most 0.05 eV), and the change in the work of separation by 0.02 eV on average (2% of the mean size, and at most 0.03 eV). Harder searches on other potentials found a form over 0.05 eV lower, in the bulk or at the boundary, in 1 of 20 random cases, and on the faces in 1 of 20. The wider cells were of NiAl, RuAl and TiN, the searches were in those, ZrN and TaN, and neither had a silicide or an antisite.", "lab_check": "Too few measurements could be compared to pass or fail our segregation energies in conducting compounds. Against the only one, a loosely measured free energy in NiAl, r²SCAN bound the guest too strongly, by 438% of the measured size.", "clean_boundary": {"method": "r²SCAN", "crystal": "C54", "disorientation_deg": 88.03, "energy_J_m2": 0.273, "excess_volume_A": 0.12, "work_of_separation_J_m2": 3.71, "roomiest_hole_radius_A": 2.19, "roomiest_hole_radius_in_the_bulk_A": 1.74, "repeat_in_coincidence_cells": 1, "found_by": "A search of 1,394 trials on interatomic potentials, ranked by the learned PET-MAD, varied the grains' slide, the boundary's number of atoms and its repeat, at the crystal's composition. r²SCAN relaxed the lowest candidates, and this is the lowest of those that ended soundly, or the simplest that ties with it."}, "in_the_perfect_crystal": [{"form": "in place of Ti", "r²SCAN": {"site_without_the_guest": {"neighbours": "10 Si at a mean 2.67 Å and 4 Ti at a mean 3.19 Å", "Voronoi_volume_A3": 14.0}, "guest_to_neighbours_A": {"Si": [2.58, 2.58, 2.58, 2.58, 2.75, 2.76, 2.76, 2.76, 2.79, 2.8], "Ti": [3.18, 3.18, 3.19, 3.19]}, "guest_Voronoi_volume_A3": 14.4, "largest_move_of_the_host_A": 0.04, "guest_Bader_charge_e": 0.88}}], "at_the_boundary": [{"form": "in place of Ti, 3.0 Å from the plane (the tightest site)", "such_places_per_nm2": 14.13, "r²SCAN": {"site_without_the_guest": {"neighbours": "10 Si at a mean 2.66 Å and 4 Ti at a mean 3.21 Å", "Voronoi_volume_A3": 13.9}, "guest_to_neighbours_A": {"Si": [2.52, 2.57, 2.58, 2.6, 2.69, 2.74, 2.77, 2.78, 2.79, 2.81], "Ti": [3.18, 3.2, 3.2, 3.23]}, "guest_Voronoi_volume_A3": 14.3, "largest_move_of_the_host_A": 0.05, "guest_Bader_charge_e": 0.87, "segregation_energy_eV": 0.07}}, {"form": "in place of Ti, on the plane (the roomiest site)", "such_places_per_nm2": 7.07, "r²SCAN": {"site_without_the_guest": {"neighbours": "10 Si at a mean 2.71 Å and 4 Ti at a mean 3.23 Å", "Voronoi_volume_A3": 15.1}, "guest_to_neighbours_A": {"Si": [2.6, 2.6, 2.62, 2.62, 2.76, 2.77, 2.81, 2.81, 2.84, 2.85], "Ti": [3.2, 3.22, 3.23, 3.24]}, "guest_Voronoi_volume_A3": 15.3, "largest_move_of_the_host_A": 0.04, "guest_Bader_charge_e": 0.96, "segregation_energy_eV": 0.1}}], "lowest_form": {"segregation_energy_eV": {"r²SCAN": 0.07, "PBEsol": 0.07, "RPBE": 0.06}, "agreement": "The methods agree on the sign. In r²SCAN, PBEsol and RPBE the guest prefers the bulk. They span 0.01 eV, or 14% of the largest."}, "cohesion": {"method": "The cell is parted at the weakest cut that was found for the clean boundary (others may be as weak) by 13 Å of vacuum, with a dipole correction, and relaxed. The change in the work of separation is the guest's energy on the faces less that in its lowest form at the boundary (Rice and Wang's measure), so a positive one strengthens it and a negative one embrittles it. This is ideal brittle parting, with no plasticity, and it matters only as far as the guest gathers there. r²SCAN relaxed 3 of the potential's forms on the faces.", "lab_check": "Too few measurements could be compared to pass or fail our changes to cohesion in conducting compounds. r²SCAN had the right sign for 0 of 2 guests that mechanical tests find to strengthen NiAl's boundaries, or for 2 of 2 with the guest left where the cut finds it. No other compound was checked.", "with_the_guest_in_its_lowest_form_on_or_just_under_either_face": {"form": "in place of Ti, 4.2 Å beneath the outermost plane of a face that ends in Si", "r²SCAN": {"site_without_the_guest": {"neighbours": "10 Si at a mean 2.66 Å and 4 Ti at a mean 3.20 Å", "Voronoi_volume_A3": 13.9}, "guest_to_neighbours_A": {"Si": [2.54, 2.57, 2.58, 2.58, 2.74, 2.75, 2.76, 2.77, 2.78, 2.81], "Ti": [3.16, 3.18, 3.2, 3.23]}, "guest_Voronoi_volume_A3": 14.3, "largest_move_of_the_host_A": 0.07, "guest_Bader_charge_e": 0.86, "change_in_work_function_eV": -0.01, "segregation_energy_eV": 0.02}, "change_in_work_of_separation_eV_per_guest": {"r²SCAN": -0.05, "PBEsol": -0.05, "RPBE": -0.05}, "at_this_coverage": {"r²SCAN": {"J_m2": -0.01, "percent_of_the_clean_work": -0.2}}, "agreement": "In r²SCAN, PBEsol and RPBE the value is within 0.05 eV of zero."}, "with_the_guest_left_where_that_cut_finds_it": "the same form"}, "structure": {"about": "The lowest form at the boundary, relaxed in r²SCAN, in Å, from the guest outwards. The boundary is normal to z.", "cell": [[9.558, 5.923, 0.0], [-9.558, 5.923, 0.0], [0.0, 0.0, 23.911]], "atoms": "Ta 0.00 0.00 0.00; Si 1.26 -1.08 1.90; Si -1.21 2.07 -0.94; Si 1.23 1.01 -2.03; Si -1.19 -2.07 1.02; Si 0.00 1.91 1.89; Si -2.39 -0.94 -0.97; Si -2.40 0.92 1.04; Si 2.43 -0.94 -0.96; Si 2.42 0.93 1.04; Si 0.01 -1.96 -2.01; Ti -1.18 0.10 -2.95; Ti 1.22 -2.96 -0.01; Ti 1.22 2.96 0.00; Ti -1.14 -0.14 3.02; Si -3.56 -1.08 1.87; Si 1.22 -0.83 -3.91; Si -1.19 -3.90 -0.95; Si -1.18 3.89 1.03; Si -3.57 1.02 -2.00; Si 3.59 2.03 -0.96; Si 3.61 -2.04 1.03; Si 0.01 -4.04 1.87; Si 0.02 3.98 -2.00; Si 0.01 2.14 -3.91; Si 1.23 -1.08 4.19; Si 0.00 1.88 4.19; Ti -3.56 -2.97 -0.01; Ti -3.56 2.96 0.00; Ti 3.60 0.09 -2.96; Ti 3.64 -0.14 3.03; Ti -2.37 -2.87 -2.96; Ti 2.36 2.82 3.03; Ti 2.41 -2.87 -2.95; Ti -4.78 0.00 0.00; Ti 4.78 0.00 0.00; Ti -2.41 2.82 3.03; Ti -2.37 3.06 -2.96; Ti 2.41 3.06 -2.96; Ti 2.37 -3.11 3.03; Ti -2.41 -3.10 3.03; Si 1.22 4.85 1.87; Si -3.56 -0.82 -3.91; Si -1.19 -1.84 -4.95; Si 1.21 -4.91 -2.00; Si 0.01 -3.79 -3.92; Si -4.78 1.89 1.87; Si 4.79 1.89 1.88; Si -4.77 -1.95 -2.00; Si -1.17 -2.04 5.02; Si 4.79 -1.95 -2.00; Si -3.56 -1.08 4.18; Si -2.36 1.12 -4.95; Si 2.42 1.12 -4.96; Si -2.38 0.92 5.02; Si 2.40 0.92 5.02; Si 0.00 -4.04 4.18; Ti 0.00 0.19 -5.91; Ti 0.00 5.92 0.00; Ti 0.00 0.00 6.06; Si -5.97 2.03 -0.95; Si 6.00 -1.08 1.87; Si -5.95 -2.04 1.03; Si 3.59 -1.84 -4.95; Si 5.99 1.02 -2.00; Si -1.17 3.88 5.02; Si 3.61 -2.04 5.02; Si 1.22 4.85 4.18; Si -4.77 2.14 -3.91; Si -1.19 4.09 -4.95; Si 1.22 5.10 -3.91; Si 4.79 2.14 -3.91; Si -4.78 1.88 4.18; Si 4.78 1.88 4.18; Ti 1.23 -2.77 -5.90; Ti -5.92 -0.14 3.02; Ti -5.96 0.10 -2.95; Ti 1.23 3.15 -5.90; Ti 1.22 2.96 6.05; Ti 1.22 -2.96 6.05; Si 5.99 -0.82 -3.91; Si -7.15 -0.93 -0.95; Si -7.16 0.92 1.03; Si 7.18 0.92 1.03; Si 7.19 -0.93 -0.96; Si -2.38 -0.73 -6.94; Si 2.40 -0.73 -6.94; Si -1.17 2.23 -6.94; Si -1.19 2.03 7.01; Si 6.00 -1.08 4.18; Ti -3.55 -2.77 -5.90; Si -2.37 -0.94 7.01; Si 2.41 -0.94 7.01; Ti -3.55 3.15 -5.90; Ti -4.77 0.19 -5.90; Ti 4.78 0.19 -5.90; Ti -3.55 -2.96 6.05; Ti -3.55 2.96 6.05; Ti -4.78 0.00 6.05; Ti 4.78 0.00 6.06; Si -1.17 -3.70 -6.94; Si 0.01 -1.70 -7.78; Si -5.96 -1.84 -4.95; Si 1.23 1.27 -7.78; Si -5.95 -2.04 5.02; Si -1.19 -3.90 7.01; Si 3.59 2.03 7.01; Si 3.61 2.23 -6.94; Si 1.22 1.01 8.05; Ti 0.00 -5.73 -5.90; Si 0.01 -1.95 8.05; Ti 0.00 5.92 6.05; Si -3.55 1.27 -7.78; Si -7.14 1.12 -4.95; Si -7.16 0.92 5.02; Si 7.19 1.12 -4.95; Si 7.18 0.92 5.02; Si 0.01 4.23 -7.78; Si -3.56 1.01 8.05; Ti 8.38 0.10 -2.95; Ti 8.42 -0.14 3.02; Si 0.01 3.98 8.05; Ti -1.14 0.33 -8.93; Ti -1.18 0.10 9.00; Si 1.23 -4.66 -7.78; Si -4.77 -1.70 -7.78; Si 4.78 -1.70 -7.78; Si -5.95 2.23 -6.94; Si -5.97 2.03 7.01; Si 1.22 -4.91 8.05; Si -4.77 -1.95 8.05; Si 4.79 -1.95 8.05; Ti 2.37 -2.63 -8.93; Ti -2.41 -2.63 -8.93; Ti 3.64 0.33 -8.93; Ti 3.60 0.10 9.00; Ti -2.37 -2.87 9.01; Ti 2.41 -2.87 9.01; Ti -2.37 3.05 9.01; Ti 2.37 3.29 -8.93; Ti 2.41 3.05 9.01; Ti -2.41 3.29 -8.93; Si 6.01 1.27 -7.78; Si -7.16 -0.73 -6.94; Si 7.18 -0.73 -6.94; Si -7.14 -0.94 7.01; Si 1.22 -0.83 9.96; Si 7.19 -0.94 7.01; Si 5.99 1.01 8.05; Si 0.01 2.14 9.96; Si 0.01 -1.70 -10.09; Si 1.23 1.27 -10.09; Si -3.56 -0.83 9.96; Si 0.01 -3.79 9.96; Ti -5.92 0.33 -8.93; Si -3.55 1.27 -10.09; Ti -5.96 0.10 9.00; Si 0.01 4.23 -10.09; Si 1.23 -4.66 -10.09; Si -2.38 -0.73 -10.92; Si 2.40 -0.73 -10.92; Si -1.17 2.23 -10.92; Si -1.18 -1.84 11.00; Si -4.77 2.14 9.96; Si 1.22 5.10 9.96; Si 4.79 2.14 9.96; Si -4.77 -1.70 -10.09; Si 4.78 -1.70 -10.09; Si -2.36 1.12 11.00; Si 2.42 1.12 11.00; Si -1.17 -3.70 -10.92; Si 6.00 -0.83 9.96; Si 3.59 -1.84 11.00; Si 3.61 2.23 -10.92; Si -1.18 4.08 11.00; Si 6.01 1.27 -10.09; Ti 0.00 0.19 11.95; Ti 8.42 0.33 -8.93; Ti 8.38 0.10 9.00; Ti 1.23 -2.77 11.95; Ti 1.23 3.15 11.95; Si -5.95 2.23 -10.92; Si -5.96 -1.84 11.00; Ti -3.55 -2.77 11.95; Ti -3.55 3.15 11.95; Ti -4.77 0.19 11.95; Ti 4.78 0.19 11.95; Si -7.16 -0.73 -10.92; Si 7.18 -0.73 -10.92; Si -7.14 1.12 11.00; Si 7.19 1.12 11.00; Ti 0.00 -5.73 11.95"}, "run_times": ["relaxations with the learned potential PET-MAD, which propose the guest's sites, 3 runs (96 to 192 atoms): 48 to 252 s each on 16 vCPUs (AMD EPYC).", "r²SCAN relaxation, 11 runs (96 to 192 atoms): 70 to 593 s each on 8 vCPUs (AMD EPYC).", "r²SCAN single point, with a search for lower electronic states, in the DFT code, 2 runs (96 atoms): 284 to 313 s each on 8 vCPUs (AMD EPYC).", "PBEsol stresses of the perfect crystal, for its lattice, in the DFT code (6 atoms): 76 s on 16 vCPUs (AMD EPYC).", "PBEsol single point, with a search for lower electronic states, in the DFT code, 2 runs (96 atoms): 175 to 220 s each on 8 vCPUs (AMD EPYC).", "RPBE stresses of the perfect crystal, for its lattice, in the DFT code (6 atoms): 59 s on 16 vCPUs (AMD EPYC).", "RPBE single point, with a search for lower electronic states, in the DFT code, 2 runs (96 atoms): 164 to 209 s each on 8 vCPUs (AMD EPYC, Intel Xeon).", "r²SCAN single point, with a search for lower electronic states, in the DFT code, 3 runs (192 atoms): 32 to 57 s each on one H100.", "r²SCAN single point, with a search for lower electronic states, in the DFT code, 3 runs (192 atoms): 34 to 49 s each on one H200.", "PBEsol single point, with a search for lower electronic states, in the DFT code, 3 runs (192 atoms): 24 to 29 s each on one H200.", "PBEsol single point, with a search for lower electronic states, in the DFT code (192 atoms): 21 s on one H100.", "RPBE single point, with a search for lower electronic states, in the DFT code, 2 runs (192 atoms): 24 to 27 s each on one H100.", "RPBE single point, with a search for lower electronic states, in the DFT code, 2 runs (192 atoms): 23 to 26 s each on one H200."]}